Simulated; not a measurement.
{"formula": "Ga2SiS", "space_group": "I-42d", "property": "Pockels effect", "method": {"name": "r²SCAN perturbation theory for χ⁽²⁾, the Raman tensors, the Born charges and the vibrations at Γ, in a clamped cell at 0 K and at low optical frequency", "program": "The DFT code, with our own scripts for combining those by Veithen, Gonze and Ghosez's formula", "known_error": "In our tests on ten bulk crystals with gaps over 1.5 eV in r²SCAN, a main entry was typically 16% from the measured one and 0.6 to 1.3 times it, but three or four times off against films of AlN and GaN, and other entries were rougher."}, "notes": ["r is in Voigt's notation, with x, y and z along a, b and c. Symmetry gives the entries that aren't listed, and all change sign in the inverted crystal.", "Each largest value is over all polarisations of the light and directions of the field. The field's sense, which isn't given, is the one that makes r positive, and its parts' signs follow that.", "A field E changes the refractive index n by −n³rE/2.", "The remaining notes are on the crystal's structure and ground state.", "The gap in r²SCAN is typically 20 to 30% too narrow, by our tests."], "structure": {"cell": {"a": 5.536, "c": 11.236}, "sites": [["Ga", "8d", 0.2392, 0.25, 0.125], ["Si", "4a", 0, 0, 0], ["S", "4b", 0, 0, 0.5]], "relaxed_in": "r²SCAN", "starting_structure": "a calculated one from the Alexandria database"}, "values": {"largest_r_pm_per_V": 3.34, "largest_n3r_pm_per_V": 108, "largest_n3r_over_the_permittivity_along_the_field_pm_per_V": 7.68, "of_the_largest_r": {"light_polarised": "at θ = 63° from z and φ = 45° from x", "field": "at θ = 40° from z and φ = 45° from x", "electrons_part_pm_per_V": 3.13, "ions_part_pm_per_V": 0.21, "clamped_permittivity_along_the_field": 14.3, "vibrations_that_give_most": [{"frequency_cm-1": 238, "part_pm_per_V": 0.29, "kinetic_energy": "82% on S and 17% on Ga"}, {"frequency_cm-1": 271, "part_pm_per_V": 0.18, "kinetic_energy": "85% on S and 14% on Ga"}, {"frequency_cm-1": 412, "part_pm_per_V": -0.11, "kinetic_energy": "74% on Si and 26% on Ga"}]}, "of_the_largest_n3r_over_the_permittivity": {"light_polarised": "at θ = 55° from z and φ = 45° from x", "field": "at θ = 54° from z and φ = 45° from x", "refractive_index": 3.194, "r_pm_per_V": 3.29, "electrons_part_pm_per_V": 3.16, "ions_part_pm_per_V": 0.13, "clamped_permittivity_along_the_field": 13.9, "vibrations_that_give_most": [{"frequency_cm-1": 271, "part_pm_per_V": 0.27, "kinetic_energy": "85% on S and 14% on Ga"}, {"frequency_cm-1": 238, "part_pm_per_V": 0.19, "kinetic_energy": "82% on S and 17% on Ga"}]}, "r_pm_per_V": {"r63": 3.23, "r41": 2.65}, "electrons_parts_pm_per_V": {"r63": 2.88, "r41": 2.66}, "ions_parts_pm_per_V": {"r63": 0.35, "r41": -0.01}, "refractive_indices_for_light_polarised": {"across c": 3.154, "along c": 3.279}}, "ground_state": {"method": "r²SCAN", "program": "dft", "energy_above_hull_meV_per_atom": 51, "magnetic_order": "none"}, "notes_on_the_results": {"notes": ["The electrons' response keeps r²SCAN's own gap, which is about 1.7 eV on its k-mesh, though a mesh can miss the band edges. The cell is clamped, as above its acoustic resonances, so the part that a piezoelectric strain adds is left out.", "The product n³r is largest for about the same light and field as r."]}, "run_times": {"this_property": ["r²SCAN DFPT Raman tensors and χ⁽²⁾ with their ground state (8 atoms, 4×4×4 k-mesh, 8×8×8 k-mesh for the density and further k-points of its own for the field's response): 1.8 min on 16 vCPUs (Intel Xeon).", "r²SCAN DFPT Γ-point phonons, permittivity and Born charges with their ground state (8 atoms, 5×5×5 k-mesh, 9×9×9 k-mesh for the density and further k-points of its own for the field's response): 46 s on 16 vCPUs (AMD EPYC).", "Together these used 41 vCPU-minutes."]}}